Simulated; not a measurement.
{"formula": "Mg3ZnS4", "space_group": "P-43m", "property": "lattice thermal conductivity", "of": {"temperature_K": 300}, "method": {"name": "the phonons' Boltzmann equation with three-phonon, four-phonon and isotope scattering, and wave-like tunnelling between branches, on forces from r²SCAN", "program": "The DFT code, phono3py 4.13 and FourPhonon 1.3, with our own scripts for the force constants", "known_error": "In our test of r²SCAN near 300 K on 44 crystals that are bonded in three dimensions, it lay typically 13% above single crystals' measured values and 50% above polycrystals', and one in ten was off by a factor of 2."}, "notes": ["Mg and Zn are ordered here on sites with like surroundings, over which a real sample may mix them at random. The conductivity is the ordered model's. Scattering by disorder is left out, so the disordered alloy's may be several times lower, above all where it mixes unlike masses.", "The conductivity is a mean over directions, for the perfect lattice as it is at 0 K, whether or not that survives to this temperature.", "The force constants were fitted to the forces in 78 randomly displaced supercells, with Born charges found by perturbation theory with r²SCAN.", "The strongest bonds set the cubic forces' share, which says little of a loosely held atom.", "The carriers' medians are weighted by the heat that each mode carries, and that of the free path needn't be the product of the other two. These medians follow whichever modes still carry the heat, so more scattering can raise them.", "Branches are counted from the lowest at each wavevector.", "The phonons' mesh has 1,331 wavevectors, and a listed mode's share of the heat is that of all its equivalent wavevectors together. The modes nearest Γ also stand for the longer waves that the mesh misses, so their shares, and those of the lowest frequencies, depend on the mesh.", "Tunnelling between branches is in the conductivity, and is left out of the shares of the heat and of the medians.", "The grains' walls are taken to scatter every phonon.", "Wavevectors q are in the reciprocal axes of the conventional cell.", "The remaining notes are on the crystal's structure and ground state.", "The gap in r²SCAN is typically 20 to 30% too narrow, by our tests."], "structure": {"cell": {"a": 5.594}, "sites": [["Mg", "3c", 0, 0.5, 0.5], ["Zn", "1a", 0, 0, 0], ["S", "4e", 0.2437, 0.2437, 0.2437]], "relaxed_in": "r²SCAN", "starting_structure": "a calculated one from the Alexandria database"}, "values": {"conductivity_W_per_m_K": 18, "isotopically_pure_conductivity_W_per_m_K": 19, "conductivity_in_100_nm_grains_W_per_m_K": 9.3, "frequency_below_which_heat_is_carried_in_100_nm_grains_cm-1": {"50%": 95, "90%": 189}, "percent_of_heat_by_the_lowest_three_branches_in_100_nm_grains": 52, "lattice_thermal_diffusivity_mm2_per_s": 11, "isochoric_heat_capacity_MJ_per_m3_K": 1.67, "heat_carriers": {"median_free_path_nm": 70, "median_speed_km_per_s": 3.1, "median_lifetime_ps": 23, "percent_of_heat_capacity_that_carries_half_the_heat": 1.9}, "frequency_below_which_heat_is_carried_cm-1": {"50%": 64, "90%": 158}, "percent_of_heat_by_frequency_cm-1": {"0 to 20": 12, "20 to 40": 16, "40 to 60": 17, "60 to 80": 16, "80 to 100": 10, "100 to 120": 6, "120 to 140": 7, "140 to 160": 6, "160 to 180": 2, "180 to 200": 2, "over 200": 5}, "percent_of_heat_by_branch": {"1": 27, "2": 26, "3": 18, "4": 1, "5": 2, "6": 5, "7 to 24": 21}, "modes_that_carry_the_most_heat": [{"branch": 2, "at": "q = (1/11, 0, 0)", "equivalent_wavevectors": 6, "frequency_cm-1": 19, "speed_km_per_s": 3.5, "lifetime_ps": 410, "percent_of_heat": 5.6}, {"branch": 1, "at": "q = (1/11, 0, 0)", "equivalent_wavevectors": 6, "frequency_cm-1": 19, "speed_km_per_s": 3.5, "lifetime_ps": 410, "percent_of_heat": 5.6}, {"branch": 3, "at": "q = (1/11, 0, 0)", "equivalent_wavevectors": 6, "frequency_cm-1": 31, "speed_km_per_s": 5.6, "lifetime_ps": 120, "percent_of_heat": 4.4}, {"branch": 3, "at": "q = (1/11, 1/11, 0)", "equivalent_wavevectors": 12, "frequency_cm-1": 47, "speed_km_per_s": 6.0, "lifetime_ps": 56, "percent_of_heat": 3.8}, {"branch": 1, "at": "q = (2/11, 1/11, 0)", "equivalent_wavevectors": 24, "frequency_cm-1": 33, "speed_km_per_s": 3.5, "lifetime_ps": 84, "percent_of_heat": 3.0}, {"branch": 2, "at": "q = (1/11, 1/11, 0)", "equivalent_wavevectors": 12, "frequency_cm-1": 31, "speed_km_per_s": 3.8, "lifetime_ps": 77, "percent_of_heat": 2.2}, {"branch": 3, "at": "q = (2/11, 1/11, 0)", "equivalent_wavevectors": 24, "frequency_cm-1": 71, "speed_km_per_s": 5.3, "lifetime_ps": 26, "percent_of_heat": 2.1}, {"branch": 2, "at": "q = (2/11, 1/11, 1/11)", "equivalent_wavevectors": 24, "frequency_cm-1": 40, "speed_km_per_s": 3.0, "lifetime_ps": 81, "percent_of_heat": 2.1}], "heat_capacity_weighted_anharmonic_linewidth_percent_of_frequency": 0.78, "cubic_forces_at_classical_thermal_displacements_percent_of_harmonic": 20, "four_phonon_percent_of_heat_carrying_phonons_scattering": 9, "tunnelling_percent_of_conductivity": 2}, "ground_state": {"method": "r²SCAN", "program": "dft", "energy_above_hull_meV_per_atom": 35, "magnetic_order": "none"}, "notes_on_the_results": {"notes": ["The conductivity would be 10% higher without four-phonon scattering, and 2% lower in the relaxation-time approximation.", "Our own correction for the longest sound waves, which phono3py's mesh samples poorly, gives 10% of the conductivity.", "By the fitted force constants, the lowest optical mode at Γ is 110 cm⁻¹, with 46% of its kinetic energy on Zn, 30% on S and 24% on Mg; and the lowest mode of the waves that double the cell, at R, is 73 cm⁻¹, with 60% of its kinetic energy on Zn and 31% on S.", "A separate calculation of its harmonic spectrum, by frozen waves, found no imaginary mode at its own wavevectors."]}, "run_times": {"this_property": ["Drawing of randomly displaced supercells: 1 s on 4 vCPUs (AMD EPYC).", "r²SCAN single point, 30 runs: from 5 s (40 atoms, 2×2×2 k-mesh) to 17 s (24 atoms, 3×3×3 k-mesh) on 16 vCPUs (AMD EPYC), summing to 4.8 min.", "r²SCAN single point, 52 runs: from 9 s (24 atoms, 2×2×2 k-mesh) to 25 s (32 atoms, 12 k-points) on 4 vCPUs (AMD EPYC), summing to 14 min.", "r²SCAN DFPT permittivity and Born charges with their ground state (8 atoms, 54 k-points, further k-points of its own for the field's response): 15 s on 4 vCPUs (AMD EPYC).", "phono3py and FourPhonon, phonon Boltzmann transport with three-phonon scattering and randomly sampled four-phonon processes, after a fit of force constants to given forces (8 atoms, 1,331 three-phonon q-points): 58 s on 16 vCPUs (AMD EPYC).", "Together these used 2.5 vCPU-hours."]}}